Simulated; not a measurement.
{"material": "amorphous AlSmO₃ on Si", "family": "amorphous insulators on silicon, germanium and other cubic channels", "design": {"channel": "Si", "host": "Al", "guest": "Sm", "share": 0.5, "nitrogen": 0}, "what": "one periodic stack of amorphous AlSmO₃ and Si(001), with two interfaces", "formula": "Al24Sm24O88Si88", "method": "A stack is periodic, with two abrupt interfaces on Si(001), and has no native oxide, interlayer, hydrogen or fixed charge. The insulator has just enough extra anions to take the electrons of the faces' cut bonds. The insulator was melted and quenched between the faces by the learned potential PET-MAD, with every mass set to 25 u, under restraints that keep the channel whole, its back bonds free of anions, the anions apart and the film unpolarised. Then r²SCAN relaxed it for up to about eight steps at one k-point, with the channel's inner planes held, and lined up the two sides by the potentials at their atoms. The insulator's edges are medians over 6 cells of the glass alone, which PET-MAD quenched and r²SCAN relaxed. They are from PBE0 with 1/ε∞ of exact exchange, in one snapshot of PET-MAD's zero-point and 300 K vibrations. The channel's edges are HSE06's at r²SCAN's lattice, with the valence edge raised as spin–orbit coupling raises r²SCAN's. The code is our DFT code, but for the channel's lattice and spin–orbit shift and the glass's ε∞, which are VASP's.", "check_against_measurements": {"summary": "This method failed its check, against internal photoemission from one group on 12 channels and photoemission from seven groups on silicon. Between channels, a change in the insulator's conduction edge over the channel's valence edge was 0.68 eV off (root mean square), where 0.5 was allowed and predicting no change gives 0.70. A change of insulator was 0.69 eV off for electrons, against 0.64, and 0.87 for holes, against 0.92. Without silica, both were about twice as far off as predicting no change. Against internal photoemission, the conduction edges of insulators other than silica lay 0.5 eV too low on silicon, on average, and 0.5 eV too high on germanium. Barriers for holes were 0.7 eV too high on average, and Al₂O₃'s and HfO₂'s on silicon 0.9 to 2.3 eV too high. Nine of the alloy channels weren't compared, SiGe among them. The channel's gap, which the barrier for electrons subtracts, is unchecked, as are the density, the permittivity and the bonds.", "properties": {}}, "known_limit": "Where our DFT code holds a lanthanide's 4f shell in the core, it uses pslibrary's PAW files with an added f projector. That projector was set by agreement with VASP, so a repeat in VASP isn't wholly independent.", "caveats": ["The potential feels no long-range field, and it sets where the ions near the interface end up, and so the interface's dipole. Melting eight pairs again in r²SCAN moved their mean barriers by up to 0.7 eV, and the standard errors leave that out.", "A stack has a gap if r²SCAN gives it over 0.3 eV at its one k-point. The others are averaged in, and the mean is unsound if they are the majority.", "The learned potential treated Sm as Y. DFT has Sm with its 4f shell in the core, so the edges leave out any 4f levels.", "By our own rule, a cell is partly crystallised if its cations' strongest Bragg peak is over half a perfect crystal's. Glassy ones have 0.15 to 0.4 of it, and some lie between.", "The hybrid's gaps of these glasses can miss those of real films by about 2 eV either way. Silica's is 9.9 eV against a measured 8.9 (Afanas'ev and Stesmans, 2000)."], "against_photoemission": "This very pair wasn't compared. In the check's Al₂O₃ on Si, the insulator's conduction edge over the channel's valence edge is 1.37 eV below the median of 4 series of measurements (whose values span 0.6 eV), and the barrier for holes is 1.87 eV above the median of 6 series of measurements (whose values span 1.0 eV). In the check's Al₂Hf₂O₇ on Si, the insulator's conduction edge over the channel's valence edge is 0.76 eV below one group's measured value, and the barrier for holes is 1.77 eV above one group's measured value. In the check's AlLaO₃ on Si, the insulator's conduction edge over the channel's valence edge is within 0.1 eV of one group's measured value, and the barrier for holes is 0.36 eV above what follows from that group's gap of the insulator. This design may miss by another amount.", "this_stack": {"electron_barrier_ev": 1.927, "hole_barrier_ev": 3.184, "r2scan_gap_at_one_k_point_ev": 1.059}, "mean_of_all_stacks": {"electron_barrier_ev": 2.06, "hole_barrier_ev": 3.05, "percent_with_a_gap": 90.0}, "partly_crystallised": false, "strongest_bragg_peak_of_the_cations": 0.182, "mean_atom_of_the_channel_faces": {"bonds_to_insulator_anions": 2.0, "bonds_to_insulator_cations": 0.0, "bonds_along_the_face": 0.0, "share_with_under_four_bonds": 0.0}, "largest_force_left_ev_angstrom": 0.057, "quench_ps": 13.8, "structure_from_learned_potential": {"lattice_angstrom": [[10.88, 0.0, 0.0], [0.0, 10.88, 0.0], [0.0, 0.0, 31.452]], "sites_fractional": [["Si", 0.9728, 0.9932, 0.4353], ["Si", 0.2696, 0.291, 0.4358], ["Si", 0.0131, 0.5453, 0.4362], ["Si", 0.2354, 0.7398, 0.4294], ["Si", 0.5162, 0.0341, 0.4341], ["Si", 0.7375, 0.2252, 0.436], ["Si", 0.4836, 0.4925, 0.4351], ["Si", 0.76, 0.7863, 0.4374], ["Si", 0.1164, 0.3858, 0.3938], ["Si", 0.3724, 0.1403, 0.3919], ["Si", 0.121, 0.8862, 0.391], ["Si", 0.3816, 0.6312, 0.389], ["Si", 0.6311, 0.3794, 0.3948], ["Si", 0.8723, 0.1277, 0.3887], ["Si", 0.6213, 0.8867, 0.3915], ["Si", 0.8664, 0.6399, 0.3922], ["Si", 0.0025, 0.2541, 0.3479], ["Si", 0.2525, 0.0067, 0.348], ["Si", 0.9997, 0.7543, 0.347], ["Si", 0.249, 0.5021, 0.3474], ["Si", 0.5044, 0.2562, 0.3477], ["Si", 0.7499, 0.0006, 0.3457], ["Si", 0.505, 0.7557, 0.3467], ["Si", 0.7514, 0.5034, 0.3486], ["Si", 0.125, 0.125, 0.3027], ["Si", 0.375, 0.375, 0.3027], ["Si", 0.125, 0.625, 0.3027], ["Si", 0.375, 0.875, 0.3027], ["Si", 0.625, 0.125, 0.3027], ["Si", 0.875, 0.375, 0.3027], ["Si", 0.625, 0.625, 0.3027], ["Si", 0.875, 0.875, 0.3027], ["Si", 0.0, 0.0, 0.2594], ["Si", 0.25, 0.25, 0.2594], ["Si", 0.0, 0.5, 0.2594], ["Si", 0.25, 0.75, 0.2594], ["Si", 0.5, 0.0, 0.2594], ["Si", 0.75, 0.25, 0.2594], ["Si", 0.5, 0.5, 0.2594], ["Si", 0.75, 0.75, 0.2594], ["Si", 0.125, 0.375, 0.2162], ["Si", 0.375, 0.125, 0.2162], ["Si", 0.125, 0.875, 0.2162], ["Si", 0.375, 0.625, 0.2162], ["Si", 0.625, 0.375, 0.2162], ["Si", 0.875, 0.125, 0.2162], ["Si", 0.625, 0.875, 0.2162], ["Si", 0.875, 0.625, 0.2162], ["Si", 0.0, 0.25, 0.173], ["Si", 0.25, 0.0, 0.173], ["Si", 0.0, 0.75, 0.173], ["Si", 0.25, 0.5, 0.173], ["Si", 0.5, 0.25, 0.173], ["Si", 0.75, 0.0, 0.173], ["Si", 0.5, 0.75, 0.173], ["Si", 0.75, 0.5, 0.173], ["Si", 0.125, 0.125, 0.1297], ["Si", 0.375, 0.375, 0.1297], ["Si", 0.125, 0.625, 0.1297], ["Si", 0.375, 0.875, 0.1297], ["Si", 0.625, 0.125, 0.1297], ["Si", 0.875, 0.375, 0.1297], ["Si", 0.625, 0.625, 0.1297], ["Si", 0.875, 0.875, 0.1297], ["Si", 0.9997, 0.0026, 0.0849], ["Si", 0.2496, 0.2478, 0.0871], ["Si", 0.008, 0.4945, 0.086], ["Si", 0.2494, 0.7493, 0.0848], ["Si", 0.5014, 0.0014, 0.0878], ["Si", 0.7482, 0.2475, 0.0858], ["Si", 0.5024, 0.5014, 0.0836], ["Si", 0.7539, 0.7423, 0.0872], ["Si", 0.1274, 0.3635, 0.041], ["Si", 0.3823, 0.132, 0.0449], ["Si", 0.1307, 0.8822, 0.0408], ["Si", 0.3713, 0.6252, 0.0391], ["Si", 0.6309, 0.3715, 0.04], ["Si", 0.8649, 0.1195, 0.0408], ["Si", 0.6229, 0.8684, 0.0477], ["Si", 0.883, 0.6181, 0.0435], ["Si", 0.9791, 0.2545, 0.9988], ["Si", 0.2848, 0.9907, 0.0012], ["Si", 0.9795, 0.774, 0.0033], ["Si", 0.2694, 0.4706, 0.9975], ["Si", 0.4829, 0.2682, 0.9966], ["Si", 0.7498, 0.9708, 0.0003], ["Si", 0.4865, 0.7745, 0.0001], ["Si", 0.7836, 0.4716, 0.9987], ["O", 0.7105, 0.2902, 0.5622], ["O", 0.1755, 0.7629, 0.5674], ["O", 0.5884, 0.8841, 0.7789], ["O", 0.4079, 0.2089, 0.857], ["O", 0.0505, 0.7175, 0.7207], ["O", 0.7771, 0.052, 0.5538], ["Al", 0.916, 0.6371, 0.5294], ["O", 0.5285, 0.6635, 0.7004], ["O", 0.0071, 0.4656, 0.8909], ["O", 0.4298, 0.6625, 0.8621], ["O", 0.6027, 0.0633, 0.8651], ["Sm", 0.9311, 0.2764, 0.8907], ["O", 0.6255, 0.1305, 0.4491], ["O", 0.7248, 0.2355, 0.7191], ["O", 0.7726, 0.5621, 0.5378], ["O", 0.0345, 0.9966, 0.5748], ["O", 0.9905, 0.5751, 0.5754], ["O", 0.2313, 0.2211, 0.7056], ["O", 0.1678, 0.2152, 0.6054], ["Sm", 0.3997, 0.5383, 0.7284], ["O", 0.2848, 0.5542, 0.5828], ["Sm", 0.3542, 0.6769, 0.5318], ["O", 0.5484, 0.7354, 0.9554], ["O", 0.5753, 0.4486, 0.7471], ["O", 0.8708, 0.886, 0.4488], ["O", 0.1176, 0.4526, 0.7176], ["O", 0.7641, 0.1855, 0.9079], ["O", 0.4982, 0.2239, 0.703], ["O", 0.7261, 0.5423, 0.9583], ["Sm", 0.4458, 0.8579, 0.6936], ["Al", 0.1287, 0.0856, 0.925], ["O", 0.1978, 0.8212, 0.826], ["Al", 0.6988, 0.9121, 0.738], ["O", 0.0873, 0.9391, 0.9033], ["Sm", 0.1652, 0.6796, 0.7796], ["Al", 0.381, 0.5105, 0.8429], ["O", 0.8903, 0.0817, 0.8462], ["Al", 0.3117, 0.7773, 0.8646], ["O", 0.3679, 0.0211, 0.6576], ["O", 0.2577, 0.4254, 0.8671], ["Al", 0.6303, 0.1389, 0.6839], ["Al", 0.1867, 0.7453, 0.6802], ["O", 0.2535, 0.0223, 0.5384], ["O", 0.4114, 0.8569, 0.5565], ["Al", 0.2135, 0.1425, 0.7611], ["O", 0.9528, 0.2401, 0.5613], ["Sm", 0.9032, 0.3049, 0.6968], ["O", 0.5488, 0.6626, 0.5566], ["Al", 0.2529, 0.2497, 0.8458], ["O", 0.6035, 0.209, 0.7929], ["Sm", 0.2396, 0.9377, 0.6097], ["O", 0.7968, 0.8526, 0.6081], ["Al", 0.0073, 0.2045, 0.6146], ["O", 0.9242, 0.8012, 0.534], ["O", 0.5161, 0.2013, 0.9528], ["O", 0.459, 0.9791, 0.4774], ["Sm", 0.1081, 0.8767, 0.515], ["O", 0.5121, 0.4428, 0.8659], ["O", 0.1285, 0.1844, 0.8798], ["O", 0.672, 0.1558, 0.6333], ["O", 0.0263, 0.1806, 0.9559], ["O", 0.2603, 0.0567, 0.9552], ["O", 0.7179, 0.5988, 0.6364], ["Al", 0.7227, 0.761, 0.647], ["O", 0.2469, 0.0916, 0.817], ["Al", 0.0677, 0.7756, 0.9046], ["O", 0.3711, 0.4705, 0.6648], ["Sm", 0.7101, 0.5997, 0.728], ["Al", 0.3642, 0.1316, 0.6972], ["O", 0.0296, 0.0419, 0.4807], ["O", 0.5695, 0.8083, 0.6336], ["O", 0.396, 0.8935, 0.9855], ["Sm", 0.4941, 0.0185, 0.9237], ["Sm", 0.0821, 0.9956, 0.8304], ["O", 0.8044, 0.348, 0.8405], ["Al", 0.0832, 0.3938, 0.7706], ["O", 0.8595, 0.8647, 0.9904], ["O", 0.376, 0.3938, 0.4469], ["O", 0.7008, 0.6304, 0.8811], ["O", 0.3226, 0.7623, 0.6447], ["Al", 0.8209, 0.2077, 0.5319], ["O", 0.9577, 0.1289, 0.6624], ["Al", 0.6403, 0.6156, 0.5123], ["Sm", 0.8163, 0.1758, 0.7887], ["Sm", 0.8239, 0.4634, 0.5967], ["O", 0.0821, 0.0424, 0.7585], ["O", 0.7598, 0.7941, 0.7018], ["O", 0.5272, 0.0644, 0.5602], ["Sm", 0.874, 0.5517, 0.84], ["O", 0.3231, 0.5527, 0.7931], ["O", 0.875, 0.5096, 0.7019], ["Al", 0.6494, 0.1496, 0.5804], ["O", 0.9586, 0.292, 0.762], ["Al", 0.1583, 0.5136, 0.9007], ["O", 0.2051, 0.5058, 0.9538], ["O", 0.0389, 0.5286, 0.7975], ["Al", 0.0206, 0.5735, 0.6972], ["O", 0.9434, 0.7238, 0.875], ["O", 0.6049, 0.9919, 0.7021], ["O", 0.1378, 0.6284, 0.4359], ["Al", 0.1385, 0.6233, 0.5938], ["O", 0.1155, 0.6104, 0.6511], ["O", 0.8151, 0.2493, 0.4792], ["Sm", 0.6284, 0.766, 0.8339], ["O", 0.7436, 0.879, 0.8787], ["O", 0.3571, 0.0569, 0.747], ["O", 0.1971, 0.2942, 0.7914], ["Al", 0.8888, 0.9286, 0.5703], ["Al", 0.759, 0.0407, 0.8815], ["O", 0.52, 0.5534, 0.4816], ["O", 0.3928, 0.3874, 0.9849], ["O", 0.1223, 0.8872, 0.6638], ["Al", 0.5868, 0.2915, 0.7451], ["Sm", 0.4659, 0.6191, 0.6283], ["O", 0.885, 0.3658, 0.9821], ["Sm", 0.5547, 0.5632, 0.9185], ["O", 0.2902, 0.7252, 0.7253], ["O", 0.6794, 0.9802, 0.9553], ["O", 0.0102, 0.7299, 0.9552], ["Sm", 0.1281, 0.1741, 0.5325], ["O", 0.2202, 0.2516, 0.4815], ["O", 0.1991, 0.6832, 0.8944], ["O", 0.9717, 0.5588, 0.4852], ["O", 0.9796, 0.361, 0.6354], ["O", 0.2629, 0.78, 0.4791], ["Sm", 0.7988, 0.7473, 0.9252], ["Sm", 0.2056, 0.3681, 0.6541], ["Sm", 0.6089, 0.2708, 0.8638], ["Sm", 0.6083, 0.8642, 0.5694], ["O", 0.826, 0.9999, 0.7518], ["O", 0.7464, 0.6533, 0.7932], ["Sm", 0.4494, 0.0471, 0.8134], ["Al", 0.4089, 0.9994, 0.5286], ["O", 0.4065, 0.9072, 0.8713], ["Sm", 0.9825, 0.9667, 0.7045], ["O", 0.6987, 0.7417, 0.4828]]}, "structure_after_r2scan": {"lattice_angstrom": [[10.88, 0.0, 0.0], [0.0, 10.88, 0.0], [0.0, 0.0, 31.452]], "sites_fractional": [["Si", 0.97, 0.9901, 0.4317], ["Si", 0.2724, 0.2876, 0.4316], ["Si", 0.0138, 0.5474, 0.4341], ["Si", 0.2358, 0.7381, 0.4249], ["Si", 0.5131, 0.0294, 0.432], ["Si", 0.7334, 0.2211, 0.4346], ["Si", 0.484, 0.4915, 0.4312], ["Si", 0.7628, 0.7798, 0.4346], ["Si", 0.1141, 0.3827, 0.3933], ["Si", 0.3733, 0.1372, 0.3896], ["Si", 0.1207, 0.8865, 0.3891], ["Si", 0.3833, 0.6311, 0.3862], ["Si", 0.6323, 0.3774, 0.3936], ["Si", 0.8689, 0.1268, 0.3872], ["Si", 0.6217, 0.884, 0.391], ["Si", 0.8664, 0.6367, 0.3901], ["Si", 0.0013, 0.2526, 0.3471], ["Si", 0.2526, 0.006, 0.3465], ["Si", 0.9997, 0.7535, 0.3459], ["Si", 0.2475, 0.5003, 0.3467], ["Si", 0.5052, 0.2551, 0.3467], ["Si", 0.7481, 0.9987, 0.3449], ["Si", 0.5066, 0.7561, 0.3452], ["Si", 0.751, 0.5012, 0.3473], ["Si", 0.125, 0.125, 0.3027], ["Si", 0.375, 0.375, 0.3027], ["Si", 0.125, 0.625, 0.3027], ["Si", 0.375, 0.875, 0.3027], ["Si", 0.625, 0.125, 0.3027], ["Si", 0.875, 0.375, 0.3027], ["Si", 0.625, 0.625, 0.3027], ["Si", 0.875, 0.875, 0.3027], ["Si", 0.0, 0.0, 0.2594], ["Si", 0.25, 0.25, 0.2594], ["Si", 0.0, 0.5, 0.2594], ["Si", 0.25, 0.75, 0.2594], ["Si", 0.5, 0.0, 0.2594], ["Si", 0.75, 0.25, 0.2594], ["Si", 0.5, 0.5, 0.2594], ["Si", 0.75, 0.75, 0.2594], ["Si", 0.125, 0.375, 0.2162], ["Si", 0.375, 0.125, 0.2162], ["Si", 0.125, 0.875, 0.2162], ["Si", 0.375, 0.625, 0.2162], ["Si", 0.625, 0.375, 0.2162], ["Si", 0.875, 0.125, 0.2162], ["Si", 0.625, 0.875, 0.2162], ["Si", 0.875, 0.625, 0.2162], ["Si", 0.0, 0.25, 0.173], ["Si", 0.25, 0.0, 0.173], ["Si", 0.0, 0.75, 0.173], ["Si", 0.25, 0.5, 0.173], ["Si", 0.5, 0.25, 0.173], ["Si", 0.75, 0.0, 0.173], ["Si", 0.5, 0.75, 0.173], ["Si", 0.75, 0.5, 0.173], ["Si", 0.125, 0.125, 0.1297], ["Si", 0.375, 0.375, 0.1297], ["Si", 0.125, 0.625, 0.1297], ["Si", 0.375, 0.875, 0.1297], ["Si", 0.625, 0.125, 0.1297], ["Si", 0.875, 0.375, 0.1297], ["Si", 0.625, 0.625, 0.1297], ["Si", 0.875, 0.875, 0.1297], ["Si", 0.0, 0.0002, 0.0853], ["Si", 0.2507, 0.2464, 0.087], ["Si", 0.0077, 0.4933, 0.0861], ["Si", 0.2509, 0.7479, 0.0853], ["Si", 0.5024, 0.0005, 0.0872], ["Si", 0.7493, 0.2453, 0.0867], ["Si", 0.5025, 0.4999, 0.084], ["Si", 0.7519, 0.7433, 0.0867], ["Si", 0.1269, 0.3613, 0.041], ["Si", 0.3813, 0.1288, 0.0439], ["Si", 0.1281, 0.8761, 0.0415], ["Si", 0.3709, 0.6229, 0.0393], ["Si", 0.6297, 0.3666, 0.0417], ["Si", 0.8634, 0.1154, 0.0419], ["Si", 0.6225, 0.8693, 0.0452], ["Si", 0.8778, 0.6131, 0.0441], ["Si", 0.9775, 0.2485, 0.0006], ["Si", 0.2803, 0.9842, 0.0023], ["Si", 0.9781, 0.7641, 0.0045], ["Si", 0.2701, 0.4674, 0.998], ["Si", 0.4847, 0.2665, 0.9966], ["Si", 0.7561, 0.9678, 0.9981], ["Si", 0.4844, 0.7715, 0.9994], ["Si", 0.7809, 0.4628, 0.9996], ["O", 0.6951, 0.2786, 0.5598], ["O", 0.1624, 0.7464, 0.5639], ["O", 0.5589, 0.8558, 0.7736], ["O", 0.3847, 0.1711, 0.8665], ["O", 0.0307, 0.6939, 0.7159], ["O", 0.7592, 0.0393, 0.5544], ["Al", 0.9078, 0.6276, 0.5301], ["O", 0.5166, 0.638, 0.6992], ["O", 0.9944, 0.4556, 0.8942], ["O", 0.4085, 0.641, 0.8636], ["O", 0.5922, 0.046, 0.8658], ["Sm", 0.9182, 0.2606, 0.8947], ["O", 0.6207, 0.1269, 0.4469], ["O", 0.7097, 0.2136, 0.7197], ["O", 0.7694, 0.545, 0.535], ["O", 0.0136, 0.9975, 0.5775], ["O", 0.9847, 0.5573, 0.5737], ["O", 0.2117, 0.1965, 0.7054], ["O", 0.1634, 0.1768, 0.6026], ["Sm", 0.3823, 0.5069, 0.7269], ["O", 0.2731, 0.5327, 0.5783], ["Sm", 0.3483, 0.6593, 0.5277], ["O", 0.5457, 0.7292, 0.9547], ["O", 0.564, 0.4254, 0.7483], ["O", 0.8768, 0.8761, 0.4471], ["O", 0.1085, 0.432, 0.7177], ["O", 0.7457, 0.1759, 0.9117], ["O", 0.4809, 0.2039, 0.7047], ["O", 0.7162, 0.526, 0.9591], ["Sm", 0.4321, 0.839, 0.6963], ["Al", 0.1161, 0.0684, 0.9271], ["O", 0.1861, 0.8037, 0.826], ["Al", 0.6834, 0.8899, 0.7388], ["O", 0.0811, 0.9195, 0.9073], ["Sm", 0.1455, 0.6605, 0.7784], ["Al", 0.3594, 0.4915, 0.8436], ["O", 0.8721, 0.0612, 0.8537], ["Al", 0.2946, 0.7571, 0.8649], ["O", 0.3635, 0.0088, 0.6563], ["O", 0.238, 0.4018, 0.8671], ["Al", 0.6137, 0.1232, 0.6833], ["Al", 0.1775, 0.721, 0.6764], ["O", 0.2363, 0.0058, 0.5323], ["O", 0.3984, 0.8475, 0.5539], ["Al", 0.194, 0.1167, 0.7606], ["O", 0.9393, 0.2262, 0.5596], ["Sm", 0.9005, 0.2649, 0.6959], ["O", 0.5477, 0.656, 0.5527], ["Al", 0.2372, 0.2245, 0.8474], ["O", 0.5805, 0.1879, 0.7939], ["Sm", 0.2318, 0.9302, 0.6073], ["O", 0.7902, 0.8434, 0.6118], ["Al", 0.9994, 0.1553, 0.6099], ["O", 0.9063, 0.792, 0.5367], ["O", 0.5155, 0.2084, 0.9509], ["O", 0.4542, 0.9724, 0.4747], ["Sm", 0.0916, 0.86, 0.5092], ["O", 0.4882, 0.4244, 0.8664], ["O", 0.1131, 0.1601, 0.8804], ["O", 0.6497, 0.1533, 0.6327], ["O", 0.0216, 0.1679, 0.9587], ["O", 0.2524, 0.0493, 0.9557], ["O", 0.7024, 0.5876, 0.6349], ["Al", 0.7105, 0.7479, 0.6473], ["O", 0.2311, 0.0722, 0.8162], ["Al", 0.0539, 0.7574, 0.9069], ["O", 0.367, 0.441, 0.6605], ["Sm", 0.7027, 0.5727, 0.726], ["Al", 0.3477, 0.1119, 0.6974], ["O", 0.0222, 0.0417, 0.4772], ["O", 0.5591, 0.7963, 0.6339], ["O", 0.3892, 0.8867, 0.9846], ["Sm", 0.4565, 0.0229, 0.9201], ["Sm", 0.0595, 0.9725, 0.8322], ["O", 0.7902, 0.3295, 0.8412], ["Al", 0.0736, 0.371, 0.7709], ["O", 0.8662, 0.8624, 0.9914], ["O", 0.3747, 0.3945, 0.4414], ["O", 0.6799, 0.6053, 0.8827], ["O", 0.3133, 0.741, 0.6421], ["Al", 0.8067, 0.1943, 0.5312], ["O", 0.9422, 0.0892, 0.6589], ["Al", 0.6408, 0.6066, 0.5097], ["Sm", 0.8001, 0.1514, 0.7929], ["Sm", 0.8208, 0.4406, 0.5984], ["O", 0.0634, 0.0158, 0.7576], ["O", 0.7515, 0.7775, 0.7018], ["O", 0.5061, 0.0609, 0.5582], ["Sm", 0.8567, 0.5365, 0.8416], ["O", 0.3057, 0.5335, 0.7937], ["O", 0.8668, 0.4785, 0.692], ["Al", 0.6287, 0.1437, 0.5796], ["O", 0.9511, 0.2662, 0.7641], ["Al", 0.1467, 0.497, 0.9018], ["O", 0.2114, 0.4948, 0.9527], ["O", 0.0212, 0.5039, 0.7964], ["Al", 0.0115, 0.5462, 0.6936], ["O", 0.9301, 0.7161, 0.8757], ["O", 0.6016, 0.9754, 0.7012], ["O", 0.1419, 0.6222, 0.4284], ["Al", 0.1325, 0.6063, 0.5912], ["O", 0.1098, 0.5843, 0.6483], ["O", 0.8087, 0.2406, 0.4785], ["Sm", 0.6036, 0.744, 0.8352], ["O", 0.7227, 0.8575, 0.8773], ["O", 0.3358, 0.0277, 0.7449], ["O", 0.1904, 0.2735, 0.7911], ["Al", 0.8749, 0.9182, 0.5727], ["Al", 0.7397, 0.019, 0.8905], ["O", 0.5202, 0.5472, 0.4782], ["O", 0.3987, 0.3903, 0.9854], ["O", 0.1137, 0.8629, 0.6613], ["Al", 0.5731, 0.2691, 0.7461], ["Sm", 0.464, 0.5969, 0.6264], ["O", 0.8832, 0.3579, 0.9822], ["Sm", 0.5277, 0.5384, 0.924], ["O", 0.2732, 0.6984, 0.7225], ["O", 0.6998, 0.9687, 0.9498], ["O", 0.0042, 0.7097, 0.9574], ["Sm", 0.1203, 0.1722, 0.5272], ["O", 0.2328, 0.2446, 0.4779], ["O", 0.1823, 0.6645, 0.8939], ["O", 0.9816, 0.5783, 0.4836], ["O", 0.9796, 0.3217, 0.6327], ["O", 0.2592, 0.7726, 0.475], ["Sm", 0.7764, 0.7336, 0.9286], ["Sm", 0.1945, 0.3395, 0.6491], ["Sm", 0.5977, 0.2564, 0.8674], ["Sm", 0.599, 0.8593, 0.5688], ["O", 0.8097, 0.9687, 0.7577], ["O", 0.7327, 0.6374, 0.7922], ["Sm", 0.4361, 0.0217, 0.8117], ["Al", 0.3944, 0.9883, 0.525], ["O", 0.394, 0.8838, 0.8694], ["Sm", 0.9598, 0.9213, 0.7035], ["O", 0.7031, 0.728, 0.4788]]}, "definitions": "The barrier for holes is the channel's valence edge less the insulator's, and that for electrons is the insulator's conduction edge less the channel's. By our own rule, the glass's valence edge passes over one filled level for every 20 anions, which in oxides usually puts it 0.2 to 0.7 eV under the highest, and with nitrogen can put it further. Its conduction edge passes over up to as many empty levels that are spread over fewer than ten atoms.", "run_times": ["r²SCAN and HSE06 on the channel's crystal in our DFT code (8 atoms): 26 s on 16 vCPUs (Intel Xeon).", "melt, quench and vibrations of the glass with PET-MAD, 6 runs (105 atoms): 2,243 to 2,611 s each on 4 vCPUs (AMD EPYC).", "r²SCAN relaxation of the glass in our DFT code, 6 runs (105 atoms): 200 to 678 s each on 16 vCPUs (AMD EPYC, Intel Xeon).", "levels of the glass in our DFT code, once with HSE06 and twice with dielectric-dependent PBE0, 6 runs (105 atoms): 163 to 250 s each on 16 vCPUs (AMD EPYC).", "melt and quench of the insulator on the channel with PET-MAD, 10 runs (224 atoms): 530 to 1,203 s each on 16 vCPUs (AMD EPYC, Intel Xeon).", "r²SCAN relaxation of the stack in our DFT code, 10 runs (224 atoms): 123 to 314 s each on 16 vCPUs (AMD EPYC, Intel Xeon)."]}